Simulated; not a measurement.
{"formula": "NaSrNpCl6", "space_group": "P-31c", "property": "magnetic ground state among collinear orders", "method": {"name": "r²SCAN+U (U = 1 eV on Np)", "program": "dft", "known_error": "Our tests don't give its error for the magnetic order of a compound of Np or Pu, and it can choose the wrong order, or give one to a crystal that really has none."}, "notes": ["The moments are spins alone, and a site's is that within a sphere whose radius is about 0.4 of its atom's shortest bond.", "The values with spin–orbit coupling rest on a further run, with no atom moved and the spins started along c. All the others leave it out. A small change in an actinide's spin doesn't show that the coupling matters little.", "The moments on neptunium are the spins alone, without the orbital moment, which opposes the spin and is usually as large or larger. The real moments on neptunium, and their order, may be quite different, or they may vanish.", "This is the lowest state found from six collinear starts.", "With spin–orbit coupling a gap in r²SCAN+U is usually too narrow, so it needn't be nearer the real one than the gap without."], "caution": "Some of these results are doubtful; see the notes after them.", "structure": {"cell": {"a": 7.316, "c": 11.871}, "sites": [["Na", "2b", 0, 0, 0], ["Sr", "2c", "1/3", "2/3", 0.25], ["Np", "2d", "2/3", "1/3", 0.25], ["Cl", "12i", 0.0137, 0.3457, 0.6266]], "relaxed_in": "r²SCAN+U (U = 1 eV on Np)", "starting_structure": "a calculated one from the Alexandria database"}, "values": {"magnetic_order": "ferromagnetic", "kind_of_order_is_decided_in_this_method": false, "net_moment_μB_per_formula_unit": 4.0, "magnetisation_T": 0.17, "site_moments_μB": {"Np": 3.7}, "with_spin_orbit": {"sizes_of_spin_moments_μB": {"Np": 3.57}, "net_spin_moment_μB_per_formula_unit": 3.88}, "without_it_on_the_same_k_points": {"sizes_of_spin_moments_μB": {"Np": 3.7}, "net_spin_moment_μB_per_formula_unit": 4.0}}, "ground_state": {"method": "r²SCAN+U", "program": "dft", "energy_above_hull_meV_per_atom": 73}, "notes_on_the_results": {"notes": ["The magnetic order is undecided, since the lowest states are too close to rank with confidence. One of them has opposed spins and no net moment, and the values are for another. The spins lie 7.3 Å or more apart and hardly couple, so they would be paramagnetic at all but the lowest temperatures.", "The electrons with a U may settle in several states, and this is the lowest that a search found in this cell."]}}